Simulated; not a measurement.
{"formula": "La3Cu3Sb4", "space_group": "I-43d", "property": "elastic stiffness", "method": {"name": "r²SCAN, from the stresses under strains of about 1% with the atoms relaxed, at 0 K", "program": "dft", "known_error": "In our tests of r²SCAN on semiconductors and insulators without moments, the bulk modulus was typically 6% from the measured one (167 crystals), and the shear modulus 4%, mostly too high (57)."}, "notes": ["The constants are the independent ones, in Voigt's notation.", "The first three moduli are a polycrystal's, as Hill's means of Reuss's and Voigt's bounds, and they give the sound speeds and the Debye temperature. The hydrostatic bulk modulus is a single crystal's, in the limit of zero pressure. The minimum conductivity is Cahill's estimate of what vibrations alone would carry in the same solid fully disordered, at high temperature, and isn't the crystal's.", "An elastically stable crystal can still have unstable vibrations.", "The values leave out spin–orbit coupling.", "The remaining notes are on the crystal's structure and ground state.", "The ground state's band edges weren't searched for again with spin–orbit coupling, so its gap with that may be too wide. The ground state's two gaps alone don't show whether spin–orbit coupling has inverted the bands."], "caution": "The crystal's structure or ground state is in some doubt; see the notes after the results.", "values": {"bulk_modulus_GPa": 73.8, "shear_modulus_GPa": 49.0, "young_modulus_GPa": 120, "poisson_ratio": 0.23, "elastically_stable": true, "elastic_constants_GPa": {"C11": 141, "C12": 40.3, "C44": 48.2}, "density_g_per_cm3": 7.52, "hydrostatic_bulk_modulus_GPa": 73.8, "bulk_modulus_bounds_GPa": [73.8, 73.8], "shear_modulus_bounds_GPa": [49.0, 49.0], "universal_anisotropy_index": 0.0, "bulk_over_shear_modulus": 1.51, "young_moduli_along_x_y_z_GPa": [123, 123, 123], "linear_compressibilities_along_x_y_z_per_TPa": [4.52, 4.52, 4.52], "longitudinal_sound_speed_km_per_s": 4.3, "transverse_sound_speed_km_per_s": 2.55, "mean_sound_speed_km_per_s": 2.83, "debye_temperature_K": 291, "minimum_lattice_thermal_conductivity_W_per_m_K": 0.63}, "structure": {"cell": {"a": 9.888}, "sites": [["La", "12a", 0.375, 0, 0.25], ["Cu", "12b", 0.875, 0, 0.25], ["Sb", "16c", 0.0779, 0.0779, 0.0779]], "relaxed_in": "r²SCAN", "starting_structure": "a calculated one from the Materials Project"}, "ground_state": {"method": "r²SCAN", "program": "dft", "energy_above_hull_meV_per_atom": 0, "magnetic_order": "none"}, "notes_on_the_results": {"notes": ["The remaining notes are on the crystal's structure and ground state.", "In r²SCAN, a gap as narrow as this crystal's is often half the real one, or less."]}, "run_times": {"this_property": ["r²SCAN relaxation in a fixed cell for the elastic constants, 2 runs (20 atoms, 8×8×8 k-mesh, 4 steps): 4.0 to 6.7 min each on 16 vCPUs (AMD EPYC)."]}}